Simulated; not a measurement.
{"formula": "MgGaAlTe4", "space_group": "I-4", "property": "relaxed structure and formation energy", "method": {"name": "r²SCAN+rVV10", "program": "dft", "known_error": "On compounds with a large volume per atom in our tests, it missed measured formation enthalpies by 0.06 eV per atom and volumes by 1.7% on average. Its competing phases and elements may have used any of our builds. Put on one zero, their energies agreed within 0.13 meV per atom in nine of ten, but about one magnetic run in fifty ended in another state."}, "notes": ["A learned potential took the relaxation's first steps, and DFT finished it. No distortion of lower symmetry was looked for, except any that an order of spins or orbitals brings, so the crystal may be unstable against one.", "The values with spin–orbit coupling rest on a further run, with no atom moved. All the others leave it out.", "The hull is built from a list of measured and predicted phases of these elements, in the same method. Most of those were relaxed by a learned potential and then loosely by DFT, which in a few left the potential's cell as it was.", "Our list of phases has no other structure of this formula, so none was compared.", "The gap in r²SCAN+rVV10 is typically 20 to 30% too narrow, by our tests.", "With spin–orbit coupling a gap in r²SCAN+rVV10 is usually too narrow, so it needn't be nearer the real one than the gap without."], "values": {"formation_energy_eV_per_atom": -0.63, "energy_above_hull_meV_per_atom": 0, "cohesive_energy_eV_per_atom": 3.29, "band_gap_eV": 1.72, "gap_is_direct": false, "least_direct_gap_eV": 2.19, "density_g_per_cm3": 4.68, "volume_Å3_per_atom": 32.01, "magnetic_order": "none", "formation_energy_with_spin_orbit_eV_per_atom": -0.621, "band_gap_with_spin_orbit_eV": 1.46, "least_direct_gap_with_spin_orbit_eV": 1.92, "dimensions_of_bonding": 3, "is_polar": false, "nearest_neighbours_Å": {"Al–Te": 2.63, "Ga–Te": 2.63, "Mg–Te": 2.8}, "neighbours": {"Mg": "4 Te at 2.80 Å [MgTe₄ tetrahedron]", "Ga": "4 Te at 2.63 Å [GaTe₄ tetrahedron, angles 105 to 112°]", "Al": "4 Te at 2.63 Å [AlTe₄ tetrahedron, angles 105 to 120°]", "Te": "1 Ga at 2.63 Å, 1 Al at 2.63 Å and 1 Mg at 2.80 Å"}, "lowest_mixture_of_other_formulas": [{"formula": "MgAl2Te4", "space_group": "I-4", "share_of_atoms": 0.5, "formation_energy_eV_per_atom": -0.688, "structure_is_by_analogy": true}, {"formula": "MgGa2Te4", "space_group": "I-4", "share_of_atoms": 0.5, "formation_energy_eV_per_atom": -0.572, "structure_is_by_analogy": true}], "energy_above_that_mixture_meV_per_atom": 0}, "structure": {"cell": {"a": 6.186, "c": 11.712}, "sites": [["Mg", "2a", 0, 0, 0], ["Ga", "2b", 0, 0, 0.5], ["Al", "2c", 0, 0.5, 0.25], ["Te", "8g", 0.2284, 0.2477, 0.637]], "relaxed_in": "r²SCAN+rVV10", "before_relaxation": {"source": "a calculated one, made by putting other elements into a structure from the Materials Project or the Crystallography Open Database and relaxing it with the learned potential PET-OMat", "space_group": "I-4", "cell": {"a": 6.256, "c": 11.957}, "sites": [["Mg", "2a", 0, 0, 0], ["Ga", "2b", 0, 0, 0.5], ["Al", "2c", 0, 0.5, 0.25], ["Te", "8g", 0.2302, 0.2472, 0.6369]]}}, "notes_on_the_results": {"notes": ["Through its 4 Te, Mg shares corners with 4 Ga and 4 Al. Through its 4 Te, Ga shares corners with 4 Mg and 4 Al. Through its 4 Te, Al shares corners with 4 Mg and 4 Ga.", "The formation energy is relative to hcp Mg, α-Ga, fcc Al and trigonal Te.", "No moments survive from a start with parallel spins.", "The band gap is indirect, from Γ to the zone-boundary point k = (0, 0, 1). The least direct gap lies at Γ. Here k is in the reciprocal axes of the conventional cell."]}, "run_times": {"relaxation_and_ground_state": ["The learned potential PET-MAD, first guess at the structure, which DFT may not use (7 atoms): 14 s on 4 vCPUs (AMD EPYC).", "r²SCAN+rVV10 single point, 3 runs (7 atoms): from 9 s (36 k-points, spin-polarised) to 22 s (200 k-points) on 4 vCPUs, summing to 40 s.", "r²SCAN+rVV10 relaxation (7 atoms, 36 k-points, 5 steps): 9 s on 4 vCPUs (Intel Xeon 6975P-C).", "r²SCAN+rVV10 single point with band energies, 2 runs (7 atoms, 4×4×4 k-mesh): 15 s (bands at 12 k-points) and 26 s (bands at 62 k-points) on 4 vCPUs (Intel Xeon).", "r²SCAN+rVV10+SOC single point with band energies, 2 runs (7 atoms, 32 k-points): 9 s (bands at 9 k-points) and 16 s (with a search for the band edges over many further k-points) on 16 vCPUs (Intel Xeon).", "Together these used 14 vCPU-minutes."]}}